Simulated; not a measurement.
{"material": "amorphous Al₂Si₂O₇ on monolayer WS₂", "family": "amorphous insulators on monolayer channels", "design": {"channel": "WS2", "host": "Al", "guest": "Si", "share": 0.5, "nitrogen": 0}, "what": "one cell of amorphous Al₂Si₂O₇", "formula": "Al22O77Si22", "method": "Quenched from the melt with the learned potential PET-MAD, which also gave the vibrations, and relaxed with its cell in r²SCAN (our DFT code). The gap with vibrations is from one snapshot, so its difference from the gap at rest is noisy. A gap is at Γ. It passes over one filled level for every 20 anions, and up to as many empty ones that are spread over fewer than ten atoms. The optical permittivity is from r²SCAN in VASP.", "check_against_measurements": {"summary": "This method failed its check, against 20 barriers for holes by photoemission on MoS₂ and WS₂ of one or more layers. A change of insulator was 1.31 eV off (root mean square), where 0.5 was allowed and predicting no change gives 1.28. The values were 1.0 eV off, and the worst, one each of TiO₂ and ZnO, 2.5 eV. Three changes of channel on silica were 0.95 eV off, against 0.57. Six conduction edges by internal photoemission were from 0.4 eV too low to 1.4 eV too high. These figures are from before hydrogen was tethered to the anions in the melt. The channel's gap, which the barrier for electrons subtracts, is unchecked, as are the density, the permittivity and the bonds.", "properties": {}}, "caveats": ["By our own rule, a cell is partly crystallised if its cations' strongest Bragg peak is over half a perfect crystal's. Glassy ones have 0.15 to 0.4 of it, and some lie between.", "The hybrid's gaps of these glasses can miss those of real films by about 2 eV either way. Silica's is 9.9 eV against a measured 8.9 (Afanas'ev and Stesmans, 2000)."], "quench_ps": 13.8, "partly_crystallised": false, "density_g_cm3": 2.467, "optical_permittivity_zz": 2.344, "gap_ev": {"r2scan": 4.843, "hse06": 5.933, "dielectric_dependent_pbe0": 8.478, "dielectric_dependent_pbe0_with_vibrations": 8.279}, "cations": {"Al": {"anions_around": 4.273, "median_bond_angstrom": 1.786}, "Si": {"anions_around": 4.0, "median_bond_angstrom": 1.616}}, "largest_force_left_ev_angstrom": 0.04, "structure_from_learned_potential": {"lattice_angstrom": [[11.82, 0.0, 0.0], [0.0, 11.82, 0.0], [0.0, 0.0, 11.82]], "sites_fractional": [["O", 0.5412, 0.8563, 0.3006], ["O", 0.8917, 0.0952, 0.8851], ["O", 0.8248, 0.5154, 0.6546], ["Si", 0.5342, 0.7153, 0.6519], ["Si", 0.4477, 0.1425, 0.1877], ["Si", 0.9334, 0.0317, 0.531], ["Al", 0.5537, 0.871, 0.8037], ["O", 0.558, 0.4483, 0.403], ["O", 0.8703, 0.7032, 0.1879], ["O", 0.6935, 0.1548, 0.8081], ["Si", 0.2239, 0.2808, 0.1898], ["Al", 0.6981, 0.1703, 0.1159], ["O", 0.101, 0.691, 0.343], ["Si", 0.485, 0.5977, 0.065], ["O", 0.8732, 0.9201, 0.0195], ["O", 0.5126, 0.1347, 0.9264], ["Al", 0.0038, 0.2817, 0.7302], ["O", 0.2749, 0.4802, 0.7181], ["Al", 0.9195, 0.7762, 0.0697], ["O", 0.0241, 0.6846, 0.5484], ["O", 0.9513, 0.3828, 0.0303], ["Al", 0.8045, 0.3727, 0.651], ["Al", 0.4568, 0.5513, 0.4919], ["O", 0.8443, 0.0638, 0.4286], ["Al", 0.0064, 0.3557, 0.4704], ["O", 0.7775, 0.5167, 0.0142], ["Al", 0.1642, 0.7459, 0.227], ["O", 0.1705, 0.3079, 0.0705], ["O", 0.6813, 0.3338, 0.5796], ["O", 0.6321, 0.0606, 0.6459], ["O", 0.3077, 0.8103, 0.2605], ["O", 0.2224, 0.9715, 0.1073], ["Al", 0.5528, 0.1051, 0.7836], ["O", 0.5155, 0.4994, 0.1647], ["O", 0.0689, 0.9392, 0.9189], ["O", 0.5078, 0.7312, 0.7845], ["O", 0.958, 0.8962, 0.5438], ["Al", 0.1528, 0.103, 0.3931], ["O", 0.4705, 0.9871, 0.7732], ["O", 0.2693, 0.1304, 0.4815], ["O", 0.9693, 0.7141, 0.9438], ["O", 0.5075, 0.2347, 0.4553], ["Al", 0.2071, 0.4256, 0.4102], ["Si", 0.5744, 0.9658, 0.5635], ["Si", 0.3533, 0.4192, 0.6268], ["Si", 0.5673, 0.5327, 0.2876], ["O", 0.9666, 0.0047, 0.2559], ["Si", 0.6093, 0.3239, 0.4645], ["O", 0.6942, 0.579, 0.2746], ["O", 0.8586, 0.3058, 0.7819], ["O", 0.3682, 0.5814, 0.9934], ["O", 0.5715, 0.1958, 0.1843], ["Si", 0.0585, 0.7212, 0.8434], ["O", 0.3328, 0.2857, 0.6308], ["Si", 0.538, 0.0249, 0.0014], ["Al", 0.727, 0.8981, 0.969], ["Si", 0.7662, 0.6304, 0.6896], ["O", 0.8899, 0.6052, 0.3845], ["O", 0.3171, 0.4774, 0.4928], ["O", 0.7451, 0.6293, 0.8244], ["O", 0.068, 0.8156, 0.1279], ["O", 0.6763, 0.0419, 0.0416], ["O", 0.9321, 0.3083, 0.3558], ["Si", 0.9674, 0.0167, 0.9691], ["Al", 0.2085, 0.2167, 0.5912], ["O", 0.1113, 0.1937, 0.6941], ["O", 0.0209, 0.0943, 0.0653], ["O", 0.0352, 0.8103, 0.74], ["O", 0.1491, 0.1784, 0.2541], ["O", 0.1467, 0.307, 0.4817], ["O", 0.7137, 0.9214, 0.8174], ["Si", 0.7151, 0.6262, 0.9555], ["O", 0.2111, 0.6389, 0.1378], ["O", 0.8071, 0.1668, 0.2271], ["O", 0.8754, 0.0703, 0.6482], ["Si", 0.2376, 0.6181, 0.009], ["Al", 0.1537, 0.8724, 0.0164], ["O", 0.7582, 0.275, 0.015], ["O", 0.7429, 0.7698, 0.3627], ["Al", 0.4465, 0.7511, 0.2672], ["O", 0.4813, 0.46, 0.6126], ["O", 0.5791, 0.8486, 0.6353], ["O", 0.1686, 0.5122, 0.9527], ["O", 0.1755, 0.9819, 0.3117], ["O", 0.7395, 0.9628, 0.2577], ["Al", 0.0933, 0.0426, 0.1848], ["Al", 0.8032, 0.2143, 0.8823], ["O", 0.3983, 0.072, 0.3], ["Si", 0.0195, 0.6254, 0.4263], ["Al", 0.1578, 0.4913, 0.7985], ["Al", 0.4139, 0.1206, 0.4486], ["Al", 0.087, 0.3833, 0.9821], ["O", 0.454, 0.0025, 0.5204], ["O", 0.0459, 0.0975, 0.4915], ["O", 0.705, 0.2944, 0.3707], ["Si", 0.6664, 0.8809, 0.3437], ["Al", 0.3024, 0.9584, 0.2379], ["O", 0.1889, 0.7379, 0.9338], ["O", 0.4423, 0.6819, 0.5597], ["Si", 0.8232, 0.3989, 0.061], ["O", 0.9426, 0.3353, 0.5985], ["O", 0.2341, 0.3867, 0.2743], ["O", 0.5626, 0.8952, 0.9597], ["O", 0.0771, 0.3693, 0.8309], ["O", 0.8403, 0.7417, 0.6578], ["Al", 0.76, 0.0387, 0.7313], ["Si", 0.8017, 0.6653, 0.2971], ["O", 0.4754, 0.6225, 0.3467], ["O", 0.749, 0.7506, 0.007], ["O", 0.4781, 0.7138, 0.1313], ["Si", 0.8148, 0.2949, 0.295], ["O", 0.7951, 0.384, 0.1938], ["O", 0.6613, 0.9478, 0.4611], ["Si", 0.9657, 0.784, 0.6227], ["Si", 0.8459, 0.0412, 0.295], ["O", 0.07, 0.4936, 0.4364], ["O", 0.4496, 0.0273, 0.1075], ["O", 0.6456, 0.6393, 0.625], ["O", 0.584, 0.5955, 0.9731], ["O", 0.3515, 0.2334, 0.1627], ["O", 0.078, 0.6077, 0.7746]]}, "structure_after_r2scan": {"lattice_angstrom": [[11.642, -0.143, -0.257], [-0.143, 11.883, 0.276], [-0.257, 0.276, 11.901]], "sites_fractional": [["O", 0.5437, 0.8623, 0.3044], ["O", 0.8773, 0.0893, 0.8814], ["O", 0.8097, 0.5125, 0.6667], ["Si", 0.5227, 0.7158, 0.6542], ["Si", 0.4497, 0.1425, 0.1811], ["Si", 0.9367, 0.0306, 0.5384], ["Al", 0.5434, 0.8724, 0.7992], ["O", 0.5567, 0.4476, 0.4122], ["O", 0.8698, 0.6952, 0.1851], ["O", 0.6886, 0.1605, 0.7962], ["Si", 0.2287, 0.2808, 0.1947], ["Al", 0.7012, 0.1674, 0.112], ["O", 0.1053, 0.6994, 0.3475], ["Si", 0.487, 0.6019, 0.0752], ["O", 0.8674, 0.9142, 0.0208], ["O", 0.5073, 0.1304, 0.9097], ["Al", 0.0131, 0.286, 0.731], ["O", 0.2735, 0.4752, 0.7153], ["Al", 0.9136, 0.7683, 0.0635], ["O", 0.0278, 0.6868, 0.5507], ["O", 0.9538, 0.3836, 0.024], ["Al", 0.808, 0.372, 0.6509], ["Al", 0.4628, 0.5525, 0.5033], ["O", 0.8481, 0.0767, 0.4347], ["Al", 0.009, 0.363, 0.4728], ["O", 0.7793, 0.514, 0.999], ["Al", 0.1631, 0.742, 0.225], ["O", 0.1708, 0.3074, 0.0745], ["O", 0.689, 0.3254, 0.5724], ["O", 0.6365, 0.0568, 0.6392], ["O", 0.3111, 0.8066, 0.251], ["O", 0.2175, 0.9771, 0.109], ["Al", 0.5476, 0.1046, 0.7699], ["O", 0.5044, 0.5002, 0.1768], ["O", 0.0606, 0.946, 0.9182], ["O", 0.4982, 0.7302, 0.7852], ["O", 0.9521, 0.8943, 0.5406], ["Al", 0.1528, 0.0901, 0.3943], ["O", 0.4619, 0.9872, 0.7583], ["O", 0.2736, 0.1307, 0.4795], ["O", 0.9641, 0.7117, 0.9402], ["O", 0.5082, 0.2307, 0.4497], ["Al", 0.2119, 0.4241, 0.4093], ["Si", 0.5832, 0.9603, 0.5584], ["Si", 0.355, 0.4149, 0.6322], ["Si", 0.5644, 0.5333, 0.2969], ["O", 0.9737, 0.0199, 0.2712], ["Si", 0.6121, 0.3204, 0.4583], ["O", 0.6953, 0.5726, 0.2798], ["O", 0.8669, 0.3014, 0.7798], ["O", 0.3656, 0.601, 0.0036], ["O", 0.5767, 0.1949, 0.1761], ["Si", 0.0563, 0.721, 0.8448], ["O", 0.3352, 0.2812, 0.6358], ["Si", 0.5335, 0.0266, 0.9952], ["Al", 0.7178, 0.8947, 0.9694], ["Si", 0.7558, 0.629, 0.689], ["O", 0.8942, 0.6041, 0.3883], ["O", 0.3233, 0.4735, 0.4953], ["O", 0.7281, 0.6372, 0.8196], ["O", 0.065, 0.8135, 0.1245], ["O", 0.6744, 0.0419, 0.0396], ["O", 0.9294, 0.3175, 0.3596], ["Si", 0.9585, 0.0141, 0.9693], ["Al", 0.2085, 0.2098, 0.5888], ["O", 0.1137, 0.1964, 0.6947], ["O", 0.0105, 0.0909, 0.0659], ["O", 0.0339, 0.8112, 0.7391], ["O", 0.1543, 0.1744, 0.2563], ["O", 0.1469, 0.3077, 0.4823], ["O", 0.7053, 0.9243, 0.82], ["Si", 0.7087, 0.6241, 0.9506], ["O", 0.2008, 0.6329, 0.1423], ["O", 0.8092, 0.174, 0.2292], ["O", 0.881, 0.0621, 0.6534], ["Si", 0.2321, 0.6234, 0.0156], ["Al", 0.1492, 0.8787, 0.017], ["O", 0.7592, 0.2728, 0.0082], ["O", 0.7482, 0.767, 0.3536], ["Al", 0.4531, 0.7528, 0.2687], ["O", 0.4851, 0.4606, 0.6273], ["O", 0.5735, 0.8473, 0.6393], ["O", 0.1723, 0.5149, 0.9553], ["O", 0.1809, 0.9749, 0.3148], ["O", 0.7437, 0.9707, 0.2658], ["Al", 0.0937, 0.0446, 0.1854], ["Al", 0.7991, 0.2148, 0.8781], ["O", 0.4015, 0.0683, 0.2927], ["Si", 0.0268, 0.6287, 0.4309], ["Al", 0.1647, 0.4966, 0.8003], ["Al", 0.4153, 0.1155, 0.4401], ["Al", 0.0904, 0.3846, 0.9811], ["O", 0.4637, 0.9934, 0.5014], ["O", 0.0577, 0.0888, 0.5021], ["O", 0.6991, 0.303, 0.3582], ["Si", 0.6741, 0.8796, 0.3476], ["Al", 0.3029, 0.9556, 0.2388], ["O", 0.1839, 0.7444, 0.9391], ["O", 0.4276, 0.6801, 0.5621], ["Si", 0.825, 0.3975, 0.0516], ["O", 0.9485, 0.35, 0.6009], ["O", 0.2393, 0.384, 0.2775], ["O", 0.5524, 0.8969, 0.9574], ["O", 0.0852, 0.3711, 0.8326], ["O", 0.8389, 0.734, 0.6523], ["Al", 0.7635, 0.0421, 0.7368], ["Si", 0.8039, 0.662, 0.2961], ["O", 0.4819, 0.6255, 0.3551], ["O", 0.7455, 0.7459, 0.0028], ["O", 0.4986, 0.7151, 0.141], ["Si", 0.8127, 0.3018, 0.2908], ["O", 0.7979, 0.3871, 0.1829], ["O", 0.6778, 0.9297, 0.4705], ["Si", 0.9651, 0.781, 0.6204], ["Si", 0.8503, 0.0524, 0.3037], ["O", 0.0794, 0.4988, 0.4385], ["O", 0.4466, 0.0334, 0.0991], ["O", 0.6329, 0.6424, 0.6202], ["O", 0.5797, 0.5897, 0.982], ["O", 0.3571, 0.2392, 0.1663], ["O", 0.0812, 0.6114, 0.7794]]}, "run_times": ["r²SCAN and HSE06 on the channel in our DFT code, 2 runs (3 to 12 atoms): 22 to 28 s each on 16 vCPUs (AMD EPYC, Intel Xeon).", "melt, quench and vibrations of the glass with PET-MAD, 6 runs (121 atoms): 1,973 to 2,787 s each on 4 vCPUs (AMD EPYC).", "r²SCAN relaxation of the glass in our DFT code, 6 runs (121 atoms): 88 to 274 s each on 16 vCPUs (AMD EPYC).", "levels of the glass in our DFT code, once with HSE06 and twice with dielectric-dependent PBE0, 6 runs (121 atoms): 221 to 248 s each on 16 vCPUs (AMD EPYC).", "melt and quench of the film with PET-MAD, 16 runs (144 atoms): 880 to 1,830 s each on 4 vCPUs (AMD EPYC, Intel Xeon).", "relaxation of the sheet on the film with PET-MAD and D3, 16 runs (180 atoms): 445 to 787 s each on 4 vCPUs (AMD EPYC).", "r²SCAN+rVV10 relaxation of the stack in our DFT code, 16 runs (180 atoms): 59 to 213 s each on 16 vCPUs (AMD EPYC, Intel Xeon)."]}